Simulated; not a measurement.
{"formula": "Y4Ru2Pt", "space_group": "R-3m", "property": "optical response and colour of a metal", "method": {"name": "r²SCAN", "program": "dft", "known_error": "In our tests on 21 metals, its reflectance near 633 nm missed the measured one by 4 percentage points in the median, but by 19 to 28 in copper, TiN and AuAl₂, and in an earlier test by 38 in VN."}, "notes": ["The spectrum is that of independent particles, without local fields or spin–orbit coupling. The free electrons' damping isn't calculated, but taken as 0.1 eV. The transitions between bands are smeared by 0.1 eV, and their lifetimes, which would smooth peaks and dips, are left out.", "A reflectance is a flat surface's at normal incidence, and the colour is that of its mirror reflection in daylight. They and ε are means over polarisations. The film is free-standing and has that mean ε, and the sunlight is AM1.5G. The sphere is far smaller than the wavelength, and a value for a range is a mean over photon energy.", "The lowest plasmon is taken as the first energy at which ε₁ rises through zero with an ε₂ under 2, or under 5 if that zero is sharp. The strongest peak of energy loss can lie far higher. Over 8 eV ε₁ often grazes zero, so the plasmon can be many eV wide, and another zero could have counted. Its energy hasn't been tested against measurement."], "values": {"unscreened_plasma_energy_of_free_electrons_eV": 3.33, "least_unscreened_plasma_energy_over_polarisations_eV": 2.98, "polarisation_of_plasmon_and_onset": "across c", "lowest_plasmon_eV": 11.04, "interband_onset_eV": null, "reflectance_percent": {"450 nm": 44, "550 nm": 54, "633 nm": 61, "650 nm": 62}, "permittivity_at_633_nm": {"ε1": -6.9, "ε2": 18}, "interband_ε2": {"0.5 eV": 48, "0.75 eV": 54, "1 eV": 44, "1.25 eV": 36, "1.5 eV": 32, "2 eV": 17, "3 eV": 12, "5 eV": 9.3}, "plasmonic_quality_−ε1/ε2_at_633_nm": 0.38, "colour_CIELAB": {"L*": 79, "a*": 2, "b*": 10, "C*": 10}, "sunlight_absorbed_by_an_opaque_piece_percent": 41, "daylight_through_a_10_nm_film_percent": 30, "width_of_hyperbolic_range_eV": 0.0, "absorption_of_a_small_sphere_in_water_um2_per_um3": {"400 to 700 nm": 19, "700 to 1350 nm": 4.4}, "mean_interband_ε2_from_800_to_2500_nm": 43}, "structure": {"cell": {"a": 4.815, "c": 23.501}, "sites": [["Y", "6c", 0, 0, 0.1271], ["Y", "6c", 0, 0, 0.3778], ["Ru", "6c", 0, 0, 0.2517], ["Pt", "3a", 0, 0, 0]], "relaxed_in": "r²SCAN", "starting_structure": "a calculated one from the Alexandria database"}, "ground_state": {"method": "r²SCAN", "program": "dft", "energy_above_hull_meV_per_atom": 67, "magnetic_order": "none"}, "notes_on_the_results": {"notes": ["The free electrons' plasma energy is 3.33 eV (3.5 across c and 3.0 along c). The plasmon is given for light polarised across c, where the crystal conducts best. That polarisation's ε₁ first rises through zero at 0.62 eV, but with an ε₂ of 56 that is too damped to count as a plasmon. The lowest zero that is sharp, or has little loss, is the plasmon at 11.04 eV.", "For light polarised across c, the ε₂ of the transitions between bands is already over 1 at 0.3 eV, the lowest energy that is looked at, so no onset is given. A clear window, in which it stays under 1 just above the plasmon, is looked for only where the plasmon lies under 5 eV.", "The absorption of a small sphere of it in water has no strong, clear peak between 0.5 and 5 eV, but rises to 54 μm² per μm³ by 5 eV. The sphere's plasmon needs ε₁ near −3.5 and a small ε₂.", "From 3.34 eV to 4.05 eV, ε₁ is negative for one polarisation and positive for another, and that is the widest of several such stretches. But to count as hyperbolic it has to be larger in size than ε₂ in both, and no such range is 0.05 eV wide. Within that stretch it comes nearest at 3.56 eV, where ε is −1.3 + 11i across c and 1.2 + 11i along c."]}, "run_times": {"this_property": ["r²SCAN single point with independent-particle optics (7 atoms, 500 k-points, 129 bands, k·p interpolation between the k-points): 2.1 min on 4 vCPUs (Intel Xeon)."]}}